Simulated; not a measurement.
{"material": "amorphous Ga₁₇Se₅₅Te₂₈", "nominal_atomic_percent": {"Ga": 17.0, "Se": 55.0, "Te": 28.0}, "how_its_cells_were_made": "A learned potential (a NEP) cooled 6 melts of about 100 atoms (starting temperature 1200 K) at 0.7 K/ps, under 0.3 GPa, and another, PET-MAD, annealed them. VASP, in r²SCAN+rVV10 without spin, then relaxed each glass's atoms and volume at 0 K. The melts were cooled under a load, which was chosen to bring six trial glasses near their measured densities. So fast a quench leaves more disorder than a real glass has, and the composition may really crystallise or unmix.", "cell": "Number 6 of 6. One cell's values scatter about the glass's.", "atoms_in_the_cell": {"Ga": 18, "Se": 57, "Te": 29}, "structure": {"method": "A learned potential's quench, last relaxed in r²SCAN+rVV10 by our DFT code.", "cubic_cell_side_angstrom": 14.701, "positions_angstrom": {"Ga": [[6.69, 2.9, 7.28], [7.05, 5.13, 3.28], [0.79, 13.92, 7.09], [0.93, 6.3, 6.93], [5.39, 10.17, 0.1], [0.59, 10.16, 7.62], [2.06, 2.52, 6.29], [4.69, 11.57, 11.35], [14.45, 8.25, 4.62], [4.78, 5.1, 6.3], [6.74, 13.27, 13.64], [3.83, 11.83, 7.38], [8.2, 7.32, 0.63], [1.67, 7.98, 10.24], [5.48, 8.54, 3.26], [8.01, 2.19, 10.87], [3.15, 12.96, 14.22], [5.7, 1.7, 13.62]], "Se": [[3.03, 7.98, 12.27], [13.94, 12.12, 7.16], [2.06, 1.98, 14.36], [2.46, 6.33, 8.78], [4.21, 5.65, 0.57], [4.98, 10.61, 9.16], [1.21, 0.56, 5.17], [14.06, 12.44, 12.9], [4.93, 4.06, 8.53], [4.89, 6.19, 3.03], [2.51, 10.23, 6.25], [5.89, 2.92, 11.61], [12.19, 2.05, 14.26], [5.59, 13.78, 11.56], [5.23, 12.53, 0.72], [9.62, 3.71, 12.01], [10.55, 10.52, 9.44], [8.52, 14.51, 10.71], [8.1, 8.44, 8.91], [4.65, 7.54, 6.88], [3.51, 3.73, 4.86], [10.11, 8.33, 14.19], [2.6, 11.49, 12.45], [3.33, 9.1, 0.66], [7.17, 4.82, 5.76], [3.57, 0.49, 13.04], [5.41, 0.98, 6.64], [3.49, 9.8, 2.91], [7.1, 9.32, 1.61], [11.01, 0.67, 5.56], [8.69, 2.64, 8.56], [7.62, 0.6, 14.48], [2.68, 13.63, 8.58], [0.17, 3.92, 7.0], [0.72, 10.06, 9.99], [1.34, 13.27, 1.08], [6.93, 6.08, 13.69], [1.62, 6.73, 4.65], [8.21, 11.42, 13.25], [14.46, 4.73, 1.35], [9.01, 1.83, 5.15], [11.96, 11.49, 13.15], [6.31, 10.0, 12.56], [8.93, 11.54, 4.77], [9.01, 6.3, 2.64], [7.09, 3.14, 1.97], [0.18, 10.39, 3.55], [14.43, 6.68, 11.59], [13.98, 8.14, 7.05], [12.14, 4.52, 8.97], [14.59, 0.84, 11.84], [13.9, 0.74, 8.31], [12.52, 7.37, 3.49], [11.62, 0.06, 0.73], [4.95, 12.32, 5.28], [11.9, 6.01, 5.32], [11.02, 3.75, 2.89]], "Te": [[10.87, 10.08, 2.35], [6.09, 7.03, 9.21], [13.89, 13.53, 10.46], [12.18, 5.2, 11.49], [2.12, 0.79, 1.96], [4.66, 3.07, 1.09], [7.22, 13.14, 6.0], [10.46, 13.54, 13.47], [14.58, 4.28, 3.97], [6.61, 8.64, 5.59], [3.61, 1.62, 8.43], [8.44, 5.99, 11.65], [12.69, 11.54, 3.9], [0.33, 2.53, 9.85], [9.38, 12.48, 2.37], [0.88, 4.56, 12.48], [13.68, 8.75, 0.52], [11.04, 10.08, 6.99], [10.48, 13.62, 7.41], [9.83, 5.14, 8.15], [7.87, 11.02, 9.25], [11.89, 6.6, 0.09], [12.92, 2.11, 3.27], [7.34, 0.4, 3.89], [10.34, 3.6, 0.37], [3.57, 5.5, 12.37], [10.04, 7.57, 6.23], [10.92, 0.18, 9.82], [1.01, 6.88, 0.96]]}}, "density": {"method": "The volume that VASP's r²SCAN+rVV10 gave after the learned potential's quench.", "known_error": "It was about 4% under the measured density in 32 chalcogenide glasses and films.", "g_per_cm3": 4.94}, "thermal_conductivity": {"method": "Calculated by the harmonic theory of Allen and Feldman, in r²SCAN+rVV10 without spin, by our plane-wave PAW DFT code. That relaxed the cell's atoms again at its volume, to 0.003 eV/Å, and found its force constants by perturbation theory, at 420 eV and Γ. They were interpolated to 4×4×4 wavevectors. The long-ranged forces of the Born charges are left out in this cell, where the filled and empty levels at that k-point, which may be a defect's, lie within 0.5 eV, and the levels there are smeared by 0.05 eV. A mode's diffusivity sums its couplings to the others by the heat flux, and we gave that sum's delta function a Gaussian's standard deviation of 0.33 meV, which is four spacings of the lower half of the modes. The modes have Bose–Einstein statistics, and the structure is frozen at every temperature. Anharmonicity, the long free paths of sound waves, any electrons' heat and a film's interfaces are left out.", "known_error": "It usually reads low, and it failed its check on changes. For about 35 chalcogenide glasses and films at room temperature, it gave a median of about 0.75 of the measured value, and 0.6 to 1.15 for eight in ten. Most bulk selenides read about 0.7, as did Ge₂Sb₂Te₅, the best-measured film, while one laboratory's films and two Te-rich glasses mostly read high. It followed the changes among bulk Ge–Ga–Se glasses, but among like tellurides it did worse than assuming none. Other temperatures are unchecked, and many such glasses soften or crystallise below 600 K.", "cautions": ["Some of these results are doubtful; see the notes after them."], "at_300_k_w_per_m_k": 0.147, "along_x_y_and_z_at_300_k_w_per_m_k": [0.137, 0.152, 0.151], "by_temperature_w_per_m_k": {"100 K": 0.135, "150 K": 0.142, "200 K": 0.145, "250 K": 0.146, "300 K": 0.147, "400 K": 0.148, "500 K": 0.148, "600 K": 0.148}, "notes_on_the_results": {"cautions": ["In this cell, some interpolated modes away from Γ are imaginary, and are left out."]}}, "run_times": ["r²SCAN+rVV10 relaxation, perturbation theory and Allen–Feldman sums in our DFT code (104 atoms): 4,227 s on 16 vCPUs (AMD EPYC)."]}